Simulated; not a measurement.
{"formula": "La3CoWO6S3", "space_group": "P6_3/m", "property": "band gap under pressure", "method": {"name": "r²SCAN, from cells of slightly less and more volume with the shape and atoms relaxed, at 0 K", "program": "dft", "known_error": "In our tests of r²SCAN on nine mostly stiff crystals without moments, the gap's dE/d ln V was on average 1.0 eV from the measured one and its dE/dP 7 meV per GPa, though a soft crystal's error per GPa can be many times that."}, "notes": ["The slopes leave out spin–orbit coupling, which can change them.", "The remaining notes are on the crystal's structure and ground state.", "The gap in r²SCAN is typically 20 to 30% too narrow, by our tests."], "values": {"gap_slope_with_pressure_meV_per_GPa": -12.5, "gap_slope_with_log_volume_eV": 1.44, "least_direct_gap_slope_with_log_volume_eV": 1.03, "hydrostatic_bulk_modulus_GPa": 115}, "structure": {"cell": {"a": 9.385, "c": 5.539}, "sites": [["La", "6h", 0.4055, 0.09, 0.25], ["Co", "2b", 0, 0, 0], ["W", "2c", "1/3", "2/3", 0.25], ["O", "12i", 0.1626, 0.5265, 0.0259], ["S", "6h", 0.0441, 0.8318, 0.25]], "relaxed_in": "r²SCAN", "starting_structure": "a calculated one from the Alexandria database"}, "ground_state": {"method": "r²SCAN", "program": "dft", "energy_above_hull_meV_per_atom": 0, "band_gap_eV": 1.27, "band_gap_with_spin_orbit_eV": 1.27, "magnetic_order": "none"}, "notes_on_the_results": {"notes": ["With 2% less and more volume (steps of 0.02 in ln V), and the shape and atoms relaxed, the pressure changes by +2.43 and −2.17 GPa, which is a bulk modulus of 115 GPa. Each 1% of volume changes a by 0.33% and c by 0.35%.", "The r²SCAN gap changes by −29 meV when squeezed and by +29 meV when stretched, so dE/d ln V is 1.44 eV and dE/dP is −12.5 meV per GPa.", "The least direct gap changes by −21 meV when squeezed and by +20 meV when stretched, so its dE/d ln V is 1.03 eV and its dE/dP is −8.9 meV per GPa."]}, "run_times": {"this_property": ["r²SCAN relaxation in a fixed cell, 5 runs (28 atoms, 112 k-points): from 12 s (1 step) to 27 s (5 steps) on 16 vCPUs (AMD EPYC), summing to 1.7 min.", "r²SCAN single point with band energies, 3 runs (28 atoms, 36 k-points, bands at 31 k-points): 12 to 14 s each on 16 vCPUs (AMD EPYC), summing to 39 s.", "Together these used 38 vCPU-minutes."]}}